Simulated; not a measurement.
{"formula": "C17H17ClN2O2", "space_group": "Pc", "property": "relaxed structure and formation energy", "method": {"name": "r²SCAN+rVV10", "program": "dft", "known_error": "On molecular and organic crystals with hydrogen in our tests, none with a Hubbard U, it put 14 formation energies 0.1 eV per atom below their measured enthalpies, and made volumes 5% too small, on average. Its competing phases and elements may have used any of our builds. Put on one zero, their energies agreed within 0.13 meV per atom in nine of ten, but about one magnetic run in fifty ended in another state."}, "notes": ["The hull is built from a list of measured and predicted phases of these elements, in the same method. Most of those were relaxed by a learned potential and then loosely by DFT, which in a few left the potential's cell as it was.", "The formation energy leaves out zero-point energy, which matters with so much hydrogen.", "The cohesive energy is relative to free atoms, and not to free molecules.", "An organic compound can lie far above the hull and still keep, since its bonds change only over high barriers.", "The groups are judged by their atoms' distances, and leave out bonds to metals.", "A label such as C1 counts that element's sites, in the structure's order.", "The formation energy is relative to graphite, H₂ molecules, O₂ molecules, N₂ molecules and Cl₂ molecules.", "Our list of phases has no other structure of this formula, so none was compared.", "In a crystal of molecules, the gap in r²SCAN+rVV10 was typically 35 to 45% narrower than by G₀W₀ in our tests."], "values": {"formation_energy_eV_per_atom": -0.101, "energy_above_hull_meV_per_atom": 260, "cohesive_energy_eV_per_atom": 4.91, "band_gap_eV": 2.27, "gap_is_direct": false, "least_direct_gap_eV": 2.31, "density_g_per_cm3": 1.45, "volume_Å3_per_atom": 9.3, "magnetic_order": "none", "covalent_groups_of_non_metals_per_formula_unit": {"C17H17ClN2O2": 1}, "dimensions_of_bonding": 0, "is_polar": true, "nearest_neighbours_Å": {"H–O": 1.02, "C–H": 1.08, "C–N": 1.29, "C–O": 1.34, "C–C": 1.38, "O–N": 1.39, "C–Cl": 1.74}, "neighbours": {"C1": "2 H at 1.09 Å (109° apart), 1 O at 1.44 Å and 1 C at 1.51 Å (O–C–C 112°)", "C2 and C17": "3 H at 1.09 Å and 1 C at 1.49 to 1.51 Å", "C3, C5, C6, C11, C12, C13 and C14": "1 H at 1.08 to 1.09 Å and 2 C at 1.38 to 1.40 Å (C–C–C 120 to 121°)", "C4": "2 C at 1.38 and 1.39 Å (121° apart) and 1 Cl at 1.74 Å", "C7": "1 O at 1.34 Å and 2 C at 1.40 and 1.42 Å", "C8 and C15": "3 C at 1.40 to 1.47 Å", "C9": "1 H at 1.10 Å, 1 N at 1.29 Å and 1 C at 1.44 Å (N–C–C 121°)", "C10 and C16": "1 N at 1.29 to 1.40 Å and 2 C at 1.40 to 1.49 Å", "H1, H2, H3, H4, H5, H6, H7, H9, H10, H11, H12, H13, H14, H15, H16 and H17": "1 C at 1.08 to 1.10 Å", "H8": "1 O at 1.02 Å, facing 1 N at 1.62 Å (O–H···N 150°)", "O1": "1 H at 1.02 Å and 1 C at 1.34 Å", "O2": "1 N at 1.39 Å and 1 C at 1.44 Å (N–O–C 109°)", "N1": "2 C at 1.29 and 1.40 Å (121° apart)", "N2": "1 C at 1.29 Å and 1 O at 1.39 Å (C–N–O 111°)", "Cl": "1 C at 1.74 Å"}, "lowest_mixture_of_other_formulas": [{"formula": "C", "share_of_atoms": 0.397}, {"formula": "CH4", "space_group": "I-43m", "share_of_atoms": 0.192, "formation_energy_eV_per_atom": -0.258, "structure_is_from": "the Materials Project"}, {"formula": "NH3·H2O", "space_group": "Pbca", "share_of_atoms": 0.179, "formation_energy_eV_per_atom": -0.675}, {"formula": "NH4Cl", "space_group": "P-43m", "share_of_atoms": 0.154, "formation_energy_eV_per_atom": -0.706, "structure_is_from": "the Materials Project"}, {"formula": "H2O", "space_group": "R-3", "share_of_atoms": 0.077, "formation_energy_eV_per_atom": -1.067, "structure_is_from": "the Materials Project"}], "energy_above_that_mixture_meV_per_atom": 260}, "structure": {"cell": {"a": 17.599, "b": 6.815, "c": 6.089, "beta": 96.69}, "sites": [["C", "2a", 0, 0.1574, 0], ["C", "2a", 0.0144, 0.3175, 0.1717], ["C", "2a", 0.2355, 0.2864, 0.0492], ["C", "2a", 0.2456, 0.2169, 0.8391], ["C", "2a", 0.2988, 0.3214, 0.2017], ["C", "2a", 0.3177, 0.1836, 0.7797], ["C", "2a", 0.3725, 0.288, 0.1466], ["C", "2a", 0.3824, 0.2206, 0.9314], ["C", "2a", 0.4575, 0.2006, 0.8626], ["C", "2a", 0.5904, 0.2364, 0.9286], ["C", "2a", 0.6036, 0.317, 0.7252], ["C", "2a", 0.6527, 0.1679, 0.072], ["C", "2a", 0.6772, 0.3246, 0.6651], ["C", "2a", 0.7254, 0.1716, 1.0089], ["C", "2a", 0.7396, 0.25, 0.8041], ["C", "2a", 0.8179, 0.2531, 0.7422], ["C", "2a", 0.8355, 0.3071, 0.5161], ["H", "2a", 0.0315, 0.4543, 0.0979], ["H", "2a", 0.0507, 0.1298, 0.9171], ["H", "2a", 0.06, 0.2726, 0.299], ["H", "2a", 0.1785, 0.3139, 0.0925], ["H", "2a", 0.2918, 0.3771, 0.3647], ["H", "2a", 0.3252, 0.1315, 0.6154], ["H", "2a", 0.4613, 0.1632, 0.6894], ["H", "2a", 0.4796, 0.2913, 0.2204], ["H", "2a", 0.5563, 0.3793, 0.617], ["H", "2a", 0.6426, 0.1076, 0.2308], ["H", "2a", 0.6855, 0.3919, 0.5085], ["H", "2a", 0.773, 0.1134, 0.1177], ["H", "2a", 0.785, 0.3482, 0.4061], ["H", "2a", 0.863, 0.1825, 0.4441], ["H", "2a", 0.8762, 0.4285, 0.5258], ["H", "2a", 0.9632, 0.3455, 0.2518], ["H", "2a", 0.9821, 0.0208, 0.0724], ["O", "2a", 0.4327, 0.3209, 0.2975], ["O", "2a", 0.9429, 0.213, 0.8228], ["N", "2a", 0.5179, 0.2307, 1.0004], ["N", "2a", 0.8713, 0.205, 0.8966], ["Cl", "2a", 0.1661, 0.1795, 0.6458]], "relaxed_in": "r²SCAN+rVV10", "before_relaxation": {"source": "a measured one from the Crystallography Open Database", "space_group": "Pc", "cell": {"a": 17.789, "b": 7.113, "c": 6.288, "beta": 97.51}, "sites": [["C", "2a", 0, 0.1607, 0], ["C", "2a", 0.0161, 0.3156, 0.1536], ["C", "2a", 0.2422, 0.2837, 0.0309], ["C", "2a", 0.2516, 0.2185, 0.8288], ["C", "2a", 0.3041, 0.3146, 0.1779], ["C", "2a", 0.3212, 0.191, 0.7705], ["C", "2a", 0.3769, 0.2858, 0.1295], ["C", "2a", 0.3867, 0.2232, 0.9178], ["C", "2a", 0.4611, 0.2083, 0.8551], ["C", "2a", 0.5937, 0.238, 0.9139], ["C", "2a", 0.6081, 0.3172, 0.7207], ["C", "2a", 0.6549, 0.1689, 0.0489], ["C", "2a", 0.6799, 0.3232, 0.6644], ["C", "2a", 0.7263, 0.1707, 0.992], ["C", "2a", 0.7415, 0.2491, 0.7975], ["C", "2a", 0.8192, 0.2528, 0.7422], ["C", "2a", 0.8343, 0.3049, 0.5214], ["H", "2a", 0.024, 0.4294, 0.0775], ["H", "2a", 0.0463, 0.1248, 0.9446], ["H", "2a", 0.0609, 0.2869, 0.2507], ["H", "2a", 0.1939, 0.3063, 0.0661], ["H", "2a", 0.2973, 0.3561, 0.3143], ["H", "2a", 0.3259, 0.1505, 0.6323], ["H", "2a", 0.4653, 0.177, 0.7135], ["H", "2a", 0.4762, 0.2913, 0.2292], ["H", "2a", 0.5681, 0.3671, 0.6279], ["H", "2a", 0.6473, 0.12, 0.1816], ["H", "2a", 0.6876, 0.3778, 0.5347], ["H", "2a", 0.7659, 0.1187, 0.0845], ["H", "2a", 0.7871, 0.3251, 0.4316], ["H", "2a", 0.8616, 0.205, 0.463], ["H", "2a", 0.864, 0.4179, 0.5278], ["H", "2a", 0.974, 0.3317, 0.2331], ["H", "2a", 0.9821, 0.0526, 0.0729], ["O", "2a", 0.4371, 0.3175, 0.2788], ["O", "2a", 0.9438, 0.2137, 0.8245], ["N", "2a", 0.5221, 0.2358, 0.9835], ["N", "2a", 0.8715, 0.2071, 0.8888], ["Cl", "2a", 0.1722, 0.1839, 0.6406]]}}, "measured": ["Measured at 291 K: a = 17.789 Å, b = 7.113 Å, c = 6.288 Å and β = 97.51° (Zhao et al., Zeitschrift für Kristallographie - New Crystal Structures, 2017; COD 8106747). The relaxed volume is 8.1% smaller. In the measured cell, the relaxed fractional coordinates put every atom but H within 0.14 Å of its measured place, and every H within 0.31 Å. A measured place of H is often rough, above all where it was found with X-rays, which hardly see H and put it too near the atom that it is bonded to. One C atom's nearest N in the measured crystal lies at 1.26 Å, and in the relaxed one those two lie 1.29 Å apart. Either the calculation or the measurement may be at fault, since published coordinates are often much less sure than the cell."], "notes_on_the_results": {"notes": ["DFT reaches this structure both by itself and after a learned potential has taken the relaxation's first steps. No distortion of lower symmetry was looked for, except any that an order of spins or orbitals brings, so the crystal may be unstable against one.", "Its volume ends 8% smaller than in the measured structure from which it began. The calculation leaves out thermal and zero-point expansion.", "The strongest bonds, judged by their lengths, form separate C₁₇H₁₇O₂N₂Cl groups, and the shortest contact between those is H–H at 2.30 Å. Between atoms other than H it is C–O at 3.31 Å.", "No moments survive from a start with parallel spins.", "The band gap is indirect, from Γ to the zone-boundary point k = (0, 0.5, 0.5). The least direct gap lies at Γ. Here k is in the reciprocal axes of the conventional cell."]}, "run_times": {"relaxation_and_ground_state": ["The learned potential PET-MAD, first guess at the structure, which DFT may not use (78 atoms): 47 s on 4 vCPUs (Intel Xeon).", "r²SCAN+rVV10 single point, 2 runs (78 atoms, 12 k-points, spin-polarised): 18 to 26 s each on 16 vCPUs (Intel Xeon).", "r²SCAN+rVV10 relaxation, 5 runs (78 atoms): from 20 s (12 k-points, 2 steps) to 81 s (12 k-points, 13 steps) on 16 vCPUs, summing to 3.5 min.", "r²SCAN+rVV10 single point with band energies, 2 runs (78 atoms, 12 k-points): 27 s (bands at 16 k-points) and 48 s (bands at 57 k-points) on 16 vCPUs (Intel Xeon).", "Together these used 91 vCPU-minutes."]}}